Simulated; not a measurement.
{"material": "amorphous SiO₂/largely crystalline HfO₂ with an oxide layer of 50% Dy and 50% Pr", "family": "dipole layers between amorphous silica and largely crystalline hafnia", "design": {"dopant": "Pr", "codopant": "Dy", "share": 50}, "added_cations_1e14_per_cm2": {"Dy": 3.63, "Pr": 3.63}, "method": "Learned potentials made this structure. NEP89 quenched the two films, and PET-MAD relaxed them, and then, with every mass set to 25 u, melted the middle of the stack at 5000 K, held it at 3200 K for 4.5 ps, cooled it to 1400 K in 9 ps and then to 100 K, and relaxed it. r²SCAN in our DFT code at 500 eV (PAW, Γ point, dipole correction) then relaxed it for up to 12 steps, towards 0.12 eV/Å. Atoms tagged 0 stayed where the potentials put them, and those tagged 2 moved as one body. The undoped stacks' and crystalline oxides' values were calculated beforehand in our DFT code, with the same PAW files. A threshold shift is the vacuum step of a blank, which is the same stack with a layer of HfO₂, less this stack's. The learned potential is poor for open 4f shells, so it melted Y in place of Dy, and only the DFT relaxation tells the two apart. There Dy is trivalent, with its 4f electrons held in the core, so their levels are left out of the gap. The learned potential is poor for open 4f shells, so it melted La in place of Pr, and only the DFT relaxation tells the two apart. There Pr is trivalent, with its 4f electrons held in the core, so their levels are left out of the gap.", "check_against_measurements": "This method missed its check: for six elements, differences between mean shifts were 0.32 V off, where 0.25 was allowed and predicting no change gives 0.44. That supports a large change's direction, and not its size. The other quantities are unchecked. Measured with Dy alone, in other stacks: about −0.25 V from a 1 nm cap, of which an unknown share reached the interface (Van Elshocht et al., Journal of Vacuum Science and Technology B 27, 209, 2009). No measured shift was compared for Pr.", "limits": "There is no silicon channel, gate metal or fixed charge, and the layer was put at the interface by hand. The potentials have no explicit long-range electrostatics. PET-MAD's energies favour large dipoles more than r²SCAN's do, so it probably exaggerates differences between layers. The slab's free faces can set its gap. The melt's height is fixed by an assumed volume for each oxide, which the added thickness mostly repeats.", "note": "This is one small glass. Its step scatters from glass to glass by 0.6 to 1.2 V, depending on the layer, so only the mean of many is a prediction. A state's shares are as our DFT code divides it among the atoms, and another division would give other shares.", "caution": "Some of these results are doubtful; see the notes after them.", "zero_of_the_shifts": "The blank only adds HfO₂ to HfO₂, which should shift nothing, yet its vacuum step lies 0.26 ± 0.05 V from that of the stack with no layer, for an unknown cause. So the zero of these shifts is unsure by about that much, and those from the blank were mostly more negative than the measured ones.", "threshold_shift_of_all_cells_V": {"mean": -0.549, "standard_error": 0.068, "cells": 128, "mean_from_the_stack_with_no_layer": -0.284}, "r2SCAN": {"vacuum_step_hafnia_less_silica_eV": -0.04, "slab_gap_eV": 3.726, "highest_filled_state_shares": {"O": 0.95, "Si": 0.0, "Hf": 0.04, "Pr": 0.0, "Dy": 0.0}, "lowest_empty_state_shares": {"O": 0.45, "Si": 0.01, "Hf": 0.52, "Pr": 0.01, "Dy": 0.01}, "threshold_shift_V": -1.48, "largest_force_left_eV_per_angstrom": 0.872, "dopants": {"Dy": {"effective_coordination_number": 4.76, "oxygen_bond_angstrom": 2.24, "share_of_its_oxygens_on_Si": 0.56, "share_of_its_oxygens_on_Hf": 0.44}, "Pr": {"effective_coordination_number": 5.19, "oxygen_bond_angstrom": 2.407, "share_of_its_oxygens_on_Si": 0.36, "share_of_its_oxygens_on_Hf": 0.64}}, "Si_O_Si_bridges": 42, "oxygens_on_one_Si": 11, "O_O_bonds": 0}, "structure_from_the_learned_potentials": {"cell_angstrom": [10.5, 10.5, 29.0], "elements": "O Si O Si O O O Si O O Si Si O O Si Si O Si O Si O O O O O O Si O O Si Si O Si O O O O O O O O O Si O Si Si Si Si O O O O O O O O Si Si O O O O Si Si O O Si O O O O Si O O Hf O Hf O O O O O O O Hf Hf O Hf O O O O O O O O O O O Hf O Hf O O O Hf Hf O Hf O Hf O O O O Hf O O O O O Hf Hf Hf O Hf O Hf O O O O O Hf Hf O Hf Hf Hf O Hf O Hf O Pr O O O Pr O O O O Dy O O O O Dy Pr O Dy Pr Dy", "tags": "10011010111001110001011000111001110010000001100101111000100010110011111012112111111111122212211122222221211122212221212122211111222121122221112211111111111111111111", "positions_angstrom": [[5.684, 1.463, 12.373], [8.084, 5.656, 6.51], [2.458, 1.23, 7.706], [2.356, 1.626, 10.921], [3.996, 5.76, 9.734], [4.621, 7.228, 5.415], [2.667, 3.158, 9.811], [8.967, 0.831, 7.094], [3.704, 7.735, 12.456], [6.084, 8.242, 10.536], [3.506, 4.523, 10.657], [7.81, 8.662, 6.711], [7.625, 8.585, 8.344], [7.235, 3.463, 11.48], [2.379, 6.927, 12.051], [6.748, 9.336, 9.482], [8.011, 5.58, 8.138], [2.859, 3.557, 5.677], [8.404, 7.239, 6.183], [5.955, 5.323, 13.625], [5.014, 1.647, 7.152], [8.248, 6.776, 10.547], [9.587, 4.085, 12.72], [6.356, 9.006, 6.079], [0.539, 3.223, 7.874], [4.599, 8.04, 7.878], [5.911, 2.567, 11.221], [9.315, 4.426, 10.134], [6.95, 4.196, 14.203], [5.016, 5.669, 5.829], [3.93, 6.607, 8.304], [7.558, 10.362, 10.446], [1.232, 7.402, 9.124], [2.558, 5.203, 11.81], [9.648, 1.973, 6.145], [4.716, 5.544, 7.407], [1.245, 1.133, 9.859], [10.43, 6.488, 8.862], [6.643, 5.344, 5.745], [5.637, 10.237, 8.668], [2.336, 6.854, 8.062], [2.965, 3.714, 7.288], [6.07, 1.26, 8.299], [9.225, 1.937, 11.042], [6.995, 7.208, 11.489], [10.417, 3.417, 6.356], [4.815, 8.59, 6.349], [7.416, 7.786, 14.422], [9.85, 0.458, 8.388], [10.048, 9.974, 10.882], [8.811, 6.961, 14.648], [1.886, 2.404, 12.193], [1.805, 7.319, 10.602], [3.967, 4.629, 5.082], [7.546, 1.38, 7.652], [0.984, 8.976, 8.954], [8.801, 0.4, 11.419], [3.644, 0.997, 6.564], [3.87, 9.921, 6.134], [9.304, 4.615, 6.125], [4.652, 3.636, 11.312], [1.226, 3.705, 5.373], [9.007, 5.838, 9.416], [8.855, 3.485, 11.394], [8.76, 9.914, 6.306], [3.258, 1.998, 5.317], [0.311, 10.337, 9.5], [7.296, 8.159, 12.786], [5.926, 2.142, 9.639], [6.242, 5.914, 12.104], [10.357, 10.482, 15.536], [2.073, 2.758, 8.24], [1.747, 0.176, 19.89], [3.277, 9.164, 22.096], [8.525, 3.398, 18.432], [8.813, 2.462, 20.2], [1.525, 8.05, 22.382], [4.93, 8.576, 20.301], [1.219, 7.987, 20.2], [5.578, 0.414, 19.23], [2.869, 6.099, 17.694], [1.848, 3.588, 17.482], [6.324, 7.004, 18.748], [10.195, 2.157, 17.952], [3.782, 0.008, 20.052], [0.859, 5.37, 17.285], [3.924, 2.313, 19.366], [10.275, 0.137, 23.485], [8.524, 4.234, 23.911], [5.023, 4.234, 23.918], [4.016, 10.259, 14.365], [8.527, 1.428, 23.86], [1.527, 9.488, 23.908], [10.057, 2.776, 15.055], [4.705, 8.025, 16.846], [1.472, 2.808, 20.302], [10.274, 9.164, 22.095], [8.524, 9.486, 23.911], [5.024, 6.677, 23.861], [3.276, 5.384, 23.487], [10.272, 1.387, 21.9], [3.277, 0.133, 23.487], [1.522, 6.678, 23.854], [6.554, 3.728, 19.06], [1.521, 1.43, 23.857], [0.035, 1.365, 19.797], [4.263, 7.28, 18.728], [9.854, 10.118, 18.945], [6.775, 0.135, 23.487], [3.277, 3.914, 22.096], [8.523, 2.798, 22.385], [8.572, 7.94, 20.315], [6.771, 3.915, 22.097], [3.277, 1.387, 21.905], [5.025, 9.485, 23.914], [0.879, 1.724, 16.274], [6.77, 6.638, 21.905], [2.241, 2.48, 14.98], [6.772, 9.166, 22.095], [8.555, 5.25, 19.67], [10.274, 6.636, 21.9], [8.524, 8.05, 22.384], [6.773, 5.383, 23.489], [1.093, 9.183, 18.55], [0.894, 5.566, 15.278], [10.133, 6.633, 19.826], [6.154, 6.694, 14.593], [5.485, 2.25, 17.946], [1.528, 4.236, 23.91], [3.276, 6.637, 21.903], [5.028, 1.428, 23.863], [4.908, 0.83, 16.589], [8.526, 6.675, 23.855], [3.643, 9.751, 16.301], [6.56, 5.497, 19.988], [10.276, 3.912, 22.095], [5.025, 8.047, 22.386], [1.526, 2.798, 22.383], [10.276, 5.384, 23.484], [7.472, 2.133, 17.221], [2.759, 3.987, 19.231], [9.399, 4.733, 17.116], [5.024, 2.797, 22.387], [6.773, 1.389, 21.903], [4.514, 2.368, 14.702], [4.452, 5.366, 19.714], [0.133, 7.37, 17.862], [4.446, 4.826, 13.9], [7.173, 9.277, 19.192], [4.753, 3.529, 16.664], [2.262, 8.287, 15.71], [1.98, 0.199, 17.087], [0.972, 5.211, 19.389], [1.158, 3.799, 13.587], [7.352, 9.096, 15.314], [3.229, 9.122, 18.57], [3.45, 0.509, 11.084], [8.508, 0.271, 12.962], [0.353, 8.044, 14.835], [8.305, 0.751, 15.149], [1.231, 7.084, 13.148], [8.926, 4.69, 14.924], [3.652, 6.426, 15.474], [4.646, 9.808, 12.403]]}, "structure_after_r2SCAN": {"cell_angstrom": [10.5, 10.5, 29.0], "elements": "O Si O Si O O O Si O O Si Si O O Si Si O Si O Si O O O O O O Si O O Si Si O Si O O O O O O O O O Si O Si Si Si Si O O O O O O O O Si Si O O O O Si Si O O Si O O O O Si O O Hf O Hf O O O O O O O Hf Hf O Hf O O O O O O O O O O O Hf O Hf O O O Hf Hf O Hf O Hf O O O O Hf O O O O O Hf Hf Hf O Hf O Hf O O O O O Hf Hf O Hf Hf Hf O Hf O Hf O Pr O O O Pr O O O O Dy O O O O Dy Pr O Dy Pr Dy", "tags": "10011010111001110001011000111001110010000001100101111000100010110011111012112111111111122212211122222221211122212221212122211111222121122221112211111111111111111111", "positions_angstrom": [[5.594, 1.512, 12.331], [8.084, 5.656, 6.51], [2.458, 1.23, 7.706], [2.468, 1.537, 10.801], [3.98, 5.784, 9.729], [4.621, 7.228, 5.415], [2.706, 3.167, 9.76], [8.967, 0.831, 7.094], [3.915, 7.64, 12.207], [6.192, 8.259, 10.587], [3.495, 4.544, 10.654], [7.81, 8.662, 6.711], [7.625, 8.585, 8.344], [7.271, 3.423, 11.415], [2.448, 6.996, 12.005], [6.766, 9.35, 9.478], [8.011, 5.58, 8.138], [2.859, 3.557, 5.677], [8.404, 7.239, 6.183], [6.094, 5.306, 13.601], [5.014, 1.647, 7.152], [8.338, 6.783, 10.519], [9.629, 4.025, 12.632], [6.356, 9.006, 6.079], [0.539, 3.223, 7.874], [4.599, 8.04, 7.878], [5.901, 2.602, 11.185], [9.336, 4.391, 10.06], [6.942, 4.028, 14.103], [5.016, 5.669, 5.829], [3.93, 6.607, 8.304], [7.544, 10.42, 10.404], [1.222, 7.403, 9.116], [2.536, 5.24, 11.801], [9.648, 1.973, 6.145], [4.716, 5.544, 7.407], [1.261, 1.107, 9.83], [10.43, 6.488, 8.862], [6.643, 5.344, 5.745], [5.637, 10.237, 8.668], [2.336, 6.854, 8.062], [2.965, 3.714, 7.288], [6.07, 1.26, 8.299], [9.271, 1.919, 10.937], [7.137, 7.211, 11.512], [10.417, 3.417, 6.356], [4.815, 8.59, 6.349], [7.819, 7.559, 14.386], [9.85, 0.458, 8.388], [10.02, 9.963, 10.87], [9.124, 6.579, 14.417], [2.093, 2.321, 12.068], [1.731, 7.316, 10.615], [3.967, 4.629, 5.082], [7.546, 1.38, 7.652], [0.984, 8.976, 8.954], [8.791, 0.427, 11.38], [3.644, 0.997, 6.564], [3.87, 9.921, 6.134], [9.304, 4.615, 6.125], [4.693, 3.717, 11.274], [1.226, 3.705, 5.373], [9.031, 5.819, 9.397], [8.891, 3.451, 11.319], [8.76, 9.914, 6.306], [3.258, 1.998, 5.317], [0.303, 10.328, 9.501], [7.565, 8.103, 12.807], [5.892, 2.158, 9.613], [6.372, 5.91, 12.082], [10.79, 10.302, 15.324], [2.073, 2.758, 8.24], [2.183, -0.186, 19.545], [3.703, 8.838, 21.63], [9.004, 3.21, 18.11], [9.244, 2.128, 19.785], [1.951, 7.724, 21.916], [5.442, 8.156, 19.829], [1.644, 7.661, 19.715], [5.967, -0.044, 18.557], [3.313, 5.948, 17.097], [2.111, 3.283, 17.065], [6.764, 6.588, 18.164], [10.495, 1.861, 17.558], [4.189, -0.263, 19.714], [1.38, 5.139, 16.86], [4.582, 1.95, 19.295], [10.701, -0.189, 23.018], [8.95, 3.909, 23.445], [5.449, 3.908, 23.452], [4.167, 9.756, 14.212], [8.953, 1.103, 23.394], [1.953, 9.163, 23.442], [10.334, 2.561, 14.784], [5.119, 7.98, 16.434], [1.943, 2.45, 19.776], [10.7, 8.839, 21.629], [8.95, 9.161, 23.444], [5.45, 6.351, 23.395], [3.702, 5.058, 23.021], [10.698, 1.061, 21.434], [3.703, -0.192, 23.021], [1.948, 6.353, 23.387], [7.012, 3.396, 18.758], [1.947, 1.104, 23.391], [0.479, 1.028, 19.364], [4.699, 6.981, 18.216], [10.323, 9.807, 18.416], [7.201, -0.191, 23.021], [3.703, 3.589, 21.63], [8.949, 2.473, 21.919], [9.002, 7.614, 19.844], [7.197, 3.59, 21.631], [3.703, 1.062, 21.439], [5.451, 9.16, 23.448], [1.315, 1.578, 15.998], [7.196, 6.312, 21.439], [2.581, 2.371, 14.634], [7.198, 8.84, 21.629], [8.969, 4.948, 19.317], [10.7, 6.311, 21.434], [8.95, 7.724, 21.918], [7.199, 5.058, 23.023], [1.588, 8.859, 18.084], [1.509, 5.375, 14.881], [10.595, 6.31, 19.37], [6.469, 6.609, 14.57], [6.002, 1.912, 17.737], [1.954, 3.911, 23.444], [3.702, 6.312, 21.437], [5.454, 1.102, 23.397], [5.586, 0.77, 16.008], [8.952, 6.35, 23.388], [4.157, 9.756, 16.206], [6.947, 5.206, 19.582], [10.702, 3.587, 21.629], [5.451, 7.722, 21.92], [1.952, 2.473, 21.917], [10.702, 5.059, 23.018], [7.851, 2.26, 16.666], [3.347, 3.568, 18.688], [9.878, 4.546, 16.802], [5.45, 2.472, 21.921], [7.199, 1.064, 21.437], [4.807, 2.509, 14.599], [4.873, 5.076, 19.219], [0.415, 7.105, 17.39], [4.566, 4.902, 13.882], [7.635, 8.746, 18.485], [4.783, 3.172, 16.921], [2.277, 8.418, 16.076], [2.62, 0.381, 16.942], [1.536, 4.979, 18.937], [1.293, 3.698, 13.445], [8.159, 8.76, 15.436], [3.684, 8.868, 18.235], [3.529, 0.388, 10.848], [8.404, 0.362, 12.9], [0.386, 8.078, 15.074], [8.682, 0.629, 15.121], [1.571, 7.47, 13.266], [8.98, 4.356, 14.808], [3.652, 6.839, 14.884], [4.773, 9.788, 12.209]]}, "notes_on_the_results": {"known_limit": "Where our DFT code holds a lanthanide's 4f shell in the core, it uses pslibrary's PAW files with an added f projector. That projector was set by agreement with VASP, so a repeat in VASP isn't wholly independent. "}, "run_times": ["melt and quench of 2 cells with the learned potential PET-MAD, 64 runs (164 atoms): 3,172 to 6,674 s each on 4 vCPUs (AMD EPYC, Intel Xeon).", "r²SCAN relaxation in our DFT code, 128 runs (164 atoms): 151 to 1,107 s each on 16 vCPUs (AMD EPYC, Intel Xeon).", "HSE06 single point in our DFT code, 4 runs (164 atoms): 592 to 872 s each on 16 vCPUs (AMD EPYC, Intel Xeon)."]}